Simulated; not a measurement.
{"material": "amorphous Nb₀.₇Ta₀.₃O₂.₅ on monolayer WS₂", "family": "amorphous insulators on monolayer channels", "design": {"channel": "WS2", "host": "Nb", "guest": "Ta", "share": 0.3, "nitrogen": 0}, "what": "one periodic stack of amorphous Nb₀.₇Ta₀.₃O₂.₅ and monolayer WS₂, with two interfaces", "formula": "Nb21Ta9W12H8O79S24", "method": "A stack is periodic, with one perfect trigonal prismatic sheet of 12 formula units between the two faces of a film of the insulator. The film was melted and quenched alone by the learned potential PET-MAD, with every mass set to 25 u, and four hydrogens on each face, which extra anions balance (two H₂O in an oxide). Restraints kept it within 21 Å, the anions apart, and each hydrogen on an anion near its face. That potential, with D3's dispersion, laid the sheet on the film and set the stack's height. Then r²SCAN+rVV10 relaxed its atoms for up to about eight steps at Γ, and r²SCAN at one other k-point lined up the sheet and the film's middle by the potentials at their atoms. The insulator's edges are medians over 6 cells of the glass alone, which PET-MAD quenched and r²SCAN relaxed. They are from PBE0 with 1/ε∞ of exact exchange, in one snapshot of PET-MAD's zero-point and 300 K vibrations. The sheet is cut from the 2H crystal, as r²SCAN+rVV10 relaxes that. Its edges are the free sheet's in HSE06, each moved as spin–orbit coupling moves r²SCAN's. The code is our DFT code, but for the crystal, the spin–orbit shifts and the glass's ε∞, which are VASP's.", "check_against_measurements": {"summary": "This method failed its check, against 20 barriers for holes by photoemission on MoS₂ and WS₂ of one or more layers. A change of insulator was 1.31 eV off (root mean square), where 0.5 was allowed and predicting no change gives 1.28. The values were 1.0 eV off, and the worst, one each of TiO₂ and ZnO, 2.5 eV. Three changes of channel on silica were 0.95 eV off, against 0.57. Six conduction edges by internal photoemission were from 0.4 eV too low to 1.4 eV too high. These figures are from before hydrogen was tethered to the anions in the melt. The channel's gap, which the barrier for electrons subtracts, is unchecked, as are the density, the permittivity and the bonds.", "properties": {}}, "caveats": ["The barriers rest on the dipoles of the film's faces, which the potential and the assumed amount of hydrogen set, and the standard errors leave that out. The potential feels no long-range field, and nothing keeps a film unpolarised. So a stack's barriers are for the film's middle, between faces whose own can differ by 2 eV. An insulator that is grown on a sheet may meet it quite differently, and its screening of the sheet's gap isn't included.", "A stack has a gap if r²SCAN gives it over 0.3 eV at its one k-point. The others are averaged in, and the mean is unsound if they are the majority.", "By our own rule, a cell is partly crystallised if its cations' strongest Bragg peak is over half a perfect crystal's. Glassy ones have 0.15 to 0.4 of it, and some lie between.", "The hybrid's gaps of these glasses can miss those of real films by about 2 eV either way. Silica's is 9.9 eV against a measured 8.9 (Afanas'ev and Stesmans, 2000).", "The quick quench leaves defects in some films, such as molecules of water, or silicon with under four anions."], "this_stack": {"electron_barrier_ev": 0.667, "hole_barrier_ev": 2.493, "r2scan_gap_at_one_k_point_ev": 2.162}, "mean_of_all_stacks": {"electron_barrier_ev": 0.046, "hole_barrier_ev": 3.114, "percent_with_a_gap": 100.0}, "partly_crystallised": false, "strongest_bragg_peak_of_the_cations": 0.329, "closest_pair_across_without_hydrogen": {"atoms": "S–O", "angstrom": 2.99}, "hydrogens_on_no_anion": 0, "oxygens_with_two_or_more_hydrogens": 1, "quench_ps": 14.4, "structure_from_learned_potential": {"lattice_angstrom": [[10.97, 0.0, 0.0], [-5.485, 9.5, 0.0], [0.0, 0.0, 25.749]], "sites_fractional": [["W", 0.1434, 0.6646, 0.0593], ["S", 0.8088, 0.3316, 0.9981], ["S", 0.8095, 0.3297, 0.1196], ["W", 0.3088, 0.9971, 0.0588], ["S", 0.9744, 0.665, 0.0013], ["S", 0.9758, 0.6642, 0.12], ["W", 0.1421, 0.1639, 0.058], ["S", 0.8096, 0.83, 0.9981], ["S", 0.8079, 0.8318, 0.1198], ["W", 0.3089, 0.4977, 0.0579], ["S", 0.9757, 0.1641, 0.9971], ["S", 0.9745, 0.1627, 0.1178], ["W", 0.4755, 0.8307, 0.0586], ["S", 0.1417, 0.4984, 0.9978], ["S", 0.1423, 0.4965, 0.1188], ["W", 0.4755, 0.3304, 0.0582], ["S", 0.142, 0.9966, 0.9981], ["S", 0.1438, 0.0005, 0.1196], ["W", 0.6424, 0.6647, 0.0589], ["S", 0.3092, 0.3309, 0.9973], ["S", 0.3089, 0.3314, 0.1179], ["W", 0.8081, 0.9967, 0.0579], ["S", 0.4762, 0.6644, 0.9978], ["S", 0.4744, 0.6632, 0.1191], ["W", 0.642, 0.1637, 0.0586], ["S", 0.3081, 0.83, 0.9982], ["S", 0.3094, 0.831, 0.1197], ["W", 0.8074, 0.4958, 0.0597], ["S", 0.4753, 0.1636, 0.9978], ["S", 0.4756, 0.165, 0.1193], ["W", 0.9758, 0.8331, 0.0599], ["S", 0.6433, 0.498, 0.9984], ["S", 0.6405, 0.4971, 0.1196], ["W", 0.975, 0.3301, 0.0581], ["S", 0.6415, 0.9972, 0.9977], ["S", 0.6427, 0.9975, 0.1191], ["O", 0.9939, 0.5096, 0.348], ["Nb", 0.4292, 0.4666, 0.7427], ["O", 0.2227, 0.614, 0.6562], ["O", 0.5466, 0.3913, 0.7498], ["O", 0.3786, 0.7138, 0.3186], ["O", 0.998, 0.3636, 0.6631], ["O", 0.5391, 0.6313, 0.6013], ["O", 0.9523, 0.2203, 0.7498], ["O", 0.723, 0.1543, 0.4638], ["O", 0.1067, 0.2192, 0.6145], ["O", 0.384, 0.6246, 0.4635], ["Nb", 0.9417, 0.2492, 0.4745], ["O", 0.5094, 0.615, 0.8025], ["Nb", 0.9358, 0.5927, 0.5064], ["O", 0.0997, 0.9396, 0.7077], ["O", 0.5144, 0.1124, 0.7684], ["O", 0.8031, 0.6255, 0.5533], ["Nb", 0.5401, 0.6968, 0.3136], ["Ta", 0.2244, 0.9826, 0.6445], ["O", 0.5523, 0.8711, 0.4286], ["O", 0.6655, 0.7512, 0.2538], ["O", 0.6392, 0.1626, 0.6619], ["O", 0.6938, 0.9023, 0.3381], ["Nb", 0.0017, 0.6159, 0.8217], ["O", 0.7007, 0.9138, 0.8247], ["Nb", 0.5298, 0.2438, 0.6245], ["O", 0.3925, 0.316, 0.4026], ["O", 0.8463, 0.0893, 0.6425], ["O", 0.7816, 0.7778, 0.4282], ["O", 0.2178, 0.4424, 0.3831], ["O", 0.224, 0.8433, 0.6045], ["O", 0.4045, 0.1135, 0.682], ["O", 0.6051, 0.435, 0.6316], ["O", 0.7763, 0.3363, 0.7327], ["O", 0.816, 0.3035, 0.2764], ["O", 0.6163, 0.2408, 0.5631], ["O", 0.8668, 0.0399, 0.4371], ["O", 0.9875, 0.1845, 0.8416], ["Nb", 0.1937, 0.6566, 0.5844], ["O", 0.729, 0.203, 0.8299], ["O", 0.969, 0.9723, 0.521], ["O", 0.2022, 0.7218, 0.8051], ["O", 0.9009, 0.2519, 0.3912], ["O", 0.0312, 0.6455, 0.7301], ["O", 0.0312, 0.6376, 0.8926], ["O", 0.5563, 0.5142, 0.4742], ["O", 0.1124, 0.0518, 0.4118], ["O", 0.173, 0.4746, 0.2824], ["Nb", 0.6027, 0.7785, 0.7651], ["O", 0.8042, 0.843, 0.7432], ["O", 0.6996, 0.0392, 0.7365], ["O", 0.9555, 0.7576, 0.8013], ["Nb", 0.5632, 0.8186, 0.5898], ["Nb", 0.5852, 0.6931, 0.4554], ["O", 0.5551, 0.6466, 0.7085], ["O", 0.9991, 0.574, 0.5772], ["O", 0.2395, 0.7203, 0.4009], ["Nb", 0.935, 0.7864, 0.7296], ["O", 0.3875, 0.7544, 0.5539], ["O", 0.9636, 0.4233, 0.4869], ["Nb", 0.4982, 0.0032, 0.7125], ["O", 0.1215, 0.2936, 0.21], ["Ta", 0.1241, 0.3597, 0.8067], ["Nb", 0.8152, 0.3321, 0.3497], ["O", 0.3434, 0.1446, 0.5974], ["Ta", 0.1915, 0.5686, 0.3466], ["Ta", 0.2533, 0.3524, 0.2667], ["O", 0.2341, 0.5174, 0.7505], ["O", 0.8343, 0.6769, 0.6702], ["O", 0.558, 0.6269, 0.3751], ["O", 0.3418, 0.2613, 0.2325], ["O", 0.638, 0.7863, 0.5155], ["O", 0.4527, 0.8174, 0.7509], ["O", 0.2052, 0.4824, 0.5741], ["O", 0.278, 0.3285, 0.7877], ["Nb", 0.6633, 0.3206, 0.7859], ["O", 0.1233, 0.2759, 0.4603], ["Nb", 0.8098, 0.1036, 0.807], ["O", 0.655, 0.1321, 0.3564], ["Ta", 0.1792, 0.4018, 0.6392], ["Nb", 0.9552, 0.9163, 0.4533], ["O", 0.4962, 0.2879, 0.8497], ["O", 0.3277, 0.4017, 0.6785], ["O", 0.6885, 0.393, 0.3704], ["Nb", 0.5893, 0.389, 0.4339], ["O", 0.6272, 0.0021, 0.5557], ["Ta", 0.2056, 0.2528, 0.398], ["O", 0.2185, 0.4482, 0.8689], ["Nb", 0.7083, 0.017, 0.3923], ["Nb", 0.8338, 0.2087, 0.6894], ["O", 0.9198, 0.1702, 0.54], ["Ta", 0.9461, 0.0429, 0.5887], ["Ta", 0.3302, 0.7607, 0.4641], ["O", 0.7765, 0.4839, 0.4659], ["O", 0.1742, 0.2309, 0.3239], ["O", 0.7877, 0.4823, 0.8215], ["O", 0.4313, 0.5146, 0.2784], ["O", 0.1618, 0.6776, 0.5044], ["O", 0.0628, 0.971, 0.6132], ["O", 0.0113, 0.448, 0.8113], ["O", 0.4033, 0.9543, 0.4867], ["O", 0.5294, 0.8793, 0.6506], ["Nb", 0.5773, 0.1003, 0.51], ["O", 0.2933, 0.8698, 0.7006], ["O", 0.7761, 0.851, 0.604], ["O", 0.5221, 0.2285, 0.4686], ["O", 0.9967, 0.7649, 0.4716], ["Nb", 0.2179, 0.6838, 0.7343], ["Ta", 0.7157, 0.6424, 0.6114], ["H", 0.7511, 0.8403, 0.2565], ["H", 0.7434, 0.2132, 0.2642], ["H", 0.4383, 0.2983, 0.2228], ["H", 0.0578, 0.3298, 0.2128], ["H", 0.1868, 0.4964, 0.8917], ["H", 0.0098, 0.6708, 0.9244], ["H", 0.5266, 0.3704, 0.8711], ["H", 0.4081, 0.2707, 0.834]]}, "structure_after_r2scan": {"lattice_angstrom": [[10.97, 0.0, 0.0], [-5.485, 9.5, 0.0], [0.0, 0.0, 25.749]], "sites_fractional": [["W", 0.1008, 0.6747, 0.0609], ["S", 0.7672, 0.3419, 0.9993], ["S", 0.7669, 0.3409, 0.1215], ["W", 0.2662, 0.0076, 0.0605], ["S", 0.933, 0.6755, 0.001], ["S", 0.9333, 0.6748, 0.1217], ["W", 0.1002, 0.1751, 0.0605], ["S", 0.7672, 0.8414, 0.9995], ["S", 0.7664, 0.842, 0.1216], ["W", 0.2673, 0.5082, 0.0605], ["S", 0.9337, 0.175, 0.9992], ["S", 0.9324, 0.1741, 0.121], ["W", 0.4335, 0.8416, 0.0604], ["S", 0.1007, 0.5082, 0.9997], ["S", 0.1003, 0.5073, 0.1217], ["W", 0.4337, 0.342, 0.0601], ["S", 0.1, 0.0083, 0.9996], ["S", 0.1006, 0.0093, 0.1218], ["W", 0.6004, 0.6749, 0.0605], ["S", 0.2667, 0.3415, 0.9993], ["S", 0.2676, 0.3421, 0.1211], ["W", 0.7666, 0.008, 0.0601], ["S", 0.4338, 0.6749, 0.9995], ["S", 0.4338, 0.675, 0.1215], ["W", 0.6009, 0.1749, 0.0601], ["S", 0.2664, 0.8411, 0.9996], ["S", 0.2672, 0.8416, 0.1216], ["W", 0.766, 0.5072, 0.0608], ["S", 0.4332, 0.1743, 0.9994], ["S", 0.4342, 0.1749, 0.1207], ["W", 0.9337, 0.8429, 0.061], ["S", 0.6005, 0.5084, 0.9993], ["S", 0.5996, 0.5079, 0.1216], ["W", 0.9335, 0.3413, 0.0603], ["S", 0.5999, 0.0079, 0.9991], ["S", 0.6005, 0.0083, 0.1212], ["O", 0.0215, 0.5248, 0.3365], ["Nb", 0.4389, 0.4679, 0.7426], ["O", 0.2376, 0.6192, 0.6549], ["O", 0.5571, 0.3933, 0.7494], ["O", 0.4117, 0.6922, 0.3217], ["O", 0.0117, 0.3669, 0.6639], ["O", 0.5501, 0.6337, 0.603], ["O", 0.9642, 0.2244, 0.7506], ["O", 0.7448, 0.1299, 0.4618], ["O", 0.1169, 0.2235, 0.6154], ["O", 0.3931, 0.6121, 0.4638], ["Nb", 0.9582, 0.259, 0.4742], ["O", 0.5171, 0.6156, 0.8022], ["Nb", 0.9484, 0.5963, 0.5048], ["O", 0.1103, 0.9435, 0.7053], ["O", 0.5268, 0.1159, 0.766], ["O", 0.8153, 0.628, 0.55], ["Nb", 0.5575, 0.6475, 0.317], ["Ta", 0.2368, 0.986, 0.642], ["O", 0.5606, 0.8526, 0.428], ["O", 0.6836, 0.6951, 0.259], ["O", 0.6556, 0.1697, 0.6592], ["O", 0.7012, 0.8608, 0.3367], ["Nb", 0.012, 0.6189, 0.8233], ["O", 0.7122, 0.9151, 0.8233], ["Nb", 0.5435, 0.2455, 0.6206], ["O", 0.4051, 0.3125, 0.4058], ["O", 0.859, 0.0917, 0.6434], ["O", 0.7892, 0.8031, 0.4294], ["O", 0.2319, 0.4377, 0.3821], ["O", 0.246, 0.8516, 0.6024], ["O", 0.4197, 0.1147, 0.6784], ["O", 0.622, 0.4379, 0.6276], ["O", 0.7885, 0.3413, 0.7321], ["O", 0.8656, 0.2945, 0.277], ["O", 0.6191, 0.2337, 0.5579], ["O", 0.9163, 0.0674, 0.4217], ["O", 0.9959, 0.1891, 0.8421], ["Nb", 0.2075, 0.6609, 0.5828], ["O", 0.7381, 0.2058, 0.8291], ["O", 0.9731, 0.9699, 0.5192], ["O", 0.209, 0.7249, 0.804], ["O", 0.9466, 0.3212, 0.4027], ["O", 0.0431, 0.6503, 0.7258], ["O", 0.0357, 0.6363, 0.8949], ["O", 0.5809, 0.5078, 0.4779], ["O", 0.1466, 0.0532, 0.4197], ["O", 0.1943, 0.4666, 0.28], ["Nb", 0.6115, 0.7794, 0.7648], ["O", 0.8148, 0.8443, 0.742], ["O", 0.7126, 0.0443, 0.7356], ["O", 0.9667, 0.7576, 0.799], ["Nb", 0.5756, 0.8213, 0.5893], ["Nb", 0.5931, 0.6787, 0.4581], ["O", 0.5649, 0.6492, 0.7082], ["O", 0.0159, 0.5896, 0.578], ["O", 0.2582, 0.7155, 0.3986], ["Nb", 0.9468, 0.7896, 0.7276], ["O", 0.4015, 0.7554, 0.5516], ["O", 0.9611, 0.4169, 0.4997], ["Nb", 0.51, 0.0055, 0.7106], ["O", 0.0824, 0.2485, 0.2231], ["Ta", 0.1324, 0.3614, 0.8056], ["Nb", 0.8538, 0.3464, 0.3475], ["O", 0.3541, 0.1513, 0.5962], ["Ta", 0.2162, 0.5656, 0.343], ["Ta", 0.2409, 0.318, 0.2697], ["O", 0.2442, 0.5195, 0.7489], ["O", 0.8452, 0.6789, 0.668], ["O", 0.5895, 0.5858, 0.3805], ["O", 0.3118, 0.2211, 0.231], ["O", 0.6448, 0.7749, 0.5174], ["O", 0.4637, 0.8217, 0.7502], ["O", 0.2142, 0.484, 0.5737], ["O", 0.2871, 0.3309, 0.7873], ["Nb", 0.6751, 0.3235, 0.7855], ["O", 0.1428, 0.2859, 0.4647], ["Nb", 0.8197, 0.106, 0.807], ["O", 0.7231, 0.1253, 0.3559], ["Ta", 0.1928, 0.4075, 0.6394], ["Nb", 0.9754, 0.9191, 0.4533], ["O", 0.5045, 0.283, 0.8484], ["O", 0.3409, 0.4027, 0.6781], ["O", 0.7087, 0.3859, 0.3631], ["Nb", 0.6113, 0.3988, 0.4256], ["O", 0.6392, 0.0009, 0.5538], ["Ta", 0.2174, 0.2484, 0.4031], ["O", 0.2264, 0.4531, 0.8674], ["Nb", 0.7295, 0.9817, 0.3902], ["Nb", 0.845, 0.2129, 0.6893], ["O", 0.9283, 0.1644, 0.5397], ["Ta", 0.9569, 0.0483, 0.5885], ["Ta", 0.3465, 0.7551, 0.4619], ["O", 0.8062, 0.5037, 0.4564], ["O", 0.1701, 0.2093, 0.33], ["O", 0.7979, 0.4859, 0.8213], ["O", 0.4323, 0.4705, 0.2863], ["O", 0.1742, 0.676, 0.5019], ["O", 0.0768, 0.9744, 0.6093], ["O", 0.0224, 0.4545, 0.8084], ["O", 0.4218, 0.9528, 0.4824], ["O", 0.5411, 0.8854, 0.6498], ["Nb", 0.5961, 0.0981, 0.5041], ["O", 0.3043, 0.8732, 0.6999], ["O", 0.7878, 0.8536, 0.6034], ["O", 0.5698, 0.2383, 0.4578], ["O", 0.0139, 0.7701, 0.4687], ["Nb", 0.2263, 0.6858, 0.7328], ["Ta", 0.7283, 0.6447, 0.6092], ["H", 0.7664, 0.7872, 0.2599], ["H", 0.7922, 0.201, 0.267], ["H", 0.3774, 0.2288, 0.2046], ["H", 0.024, 0.2896, 0.2301], ["H", 0.1948, 0.4967, 0.8924], ["H", 0.9943, 0.6608, 0.9236], ["H", 0.5309, 0.3551, 0.8744], ["H", 0.4169, 0.2691, 0.8334]]}, "definitions": "The barrier for holes is the channel's valence edge less the insulator's, and that for electrons is the insulator's conduction edge less the channel's. By our own rule, the glass's valence edge passes over one filled level for every 20 anions, which in oxides usually puts it 0.2 to 0.7 eV under the highest, and with nitrogen can put it further. Its conduction edge passes over up to as many empty levels that are spread over fewer than ten atoms.", "run_times": ["r²SCAN and HSE06 on the channel in our DFT code, 2 runs (3 to 12 atoms): 22 to 28 s each on 16 vCPUs (AMD EPYC, Intel Xeon).", "melt, quench and vibrations of the glass with PET-MAD, 6 runs (105 atoms): 2,056 to 2,418 s each on 4 vCPUs (AMD EPYC).", "r²SCAN relaxation of the glass in our DFT code, 6 runs (105 atoms): 276 to 615 s each on 16 vCPUs (AMD EPYC, Intel Xeon).", "levels of the glass in our DFT code, once with HSE06 and twice with dielectric-dependent PBE0, 6 runs (105 atoms): 325 to 649 s each on 16 vCPUs (AMD EPYC, Intel Xeon).", "melt and quench of the film with PET-MAD, 16 runs (117 atoms): 843 to 2,628 s each on 4 vCPUs (AMD EPYC, Intel Xeon).", "relaxation of the sheet on the film with PET-MAD and D3, 16 runs (153 atoms): 377 to 620 s each on 4 vCPUs (AMD EPYC).", "r²SCAN+rVV10 relaxation of the stack in our DFT code, 16 runs (153 atoms): 57 to 118 s each on 16 vCPUs (AMD EPYC)."]}